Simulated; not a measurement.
{"formula": "AgCd2GaTe4", "space_group": "I-42m", "property": "surface energy and band edges", "of": {"face": "(0 0 1)", "termination": "half a plane of Cd, with 2 Te at 1.66 Å beneath it as cut"}, "method": {"name": "r²SCAN+rVV10 on a slab, with HSE06 for the band edges that are marked so", "program": "dft", "known_error": "In our tests on ten faces, ionisation energies were on average 0.4 eV off in HSE06 and 0.8 in r²SCAN, and up to 1.1 and 1.7 too low (MgO), and seven faces' affinities 0.3 and 0.4 eV off on average, and up to 0.9 and 1.2; the surface energy is untested."}, "notes": ["The cut leaves half of one plane on each side, and a face that ends in a whole plane can have very different values.", "The cut breaks 9.7 Cd–Te (2.81 Å) bonds per nm², for the two new faces together.", "The slab is bare and stoichiometric. A learned potential (PET-OMat) chose its cut and starting positions, from which r²SCAN+rVV10 relaxed it, with its middle held. A reconstruction may have been missed.", "The remaining notes are on the crystal's structure and ground state.", "r²SCAN+rVV10 puts Cu's and Ag's filled d levels too high, so such a compound's gap is typically 0.6 to 1.1 eV too narrow, and can close.", "With spin–orbit coupling a gap in r²SCAN+rVV10 is usually too narrow, so it needn't be nearer the real one than the gap without."], "caution": "Some of these results are doubtful; see the notes after them.", "structure": {"cell": {"a": 6.424, "c": 12.54}, "sites": [["Ag", "2a", 0, 0, 0], ["Cd", "4d", 0, 0.5, 0.25], ["Ga", "2b", 0, 0, 0.5], ["Te", "8i", 0.2396, 0.2396, 0.3823]], "relaxed_in": "r²SCAN+rVV10", "starting_structure": "a guess, made by putting other elements into another crystal's structure, and relaxing or resizing it with learned potentials", "slab": {"atoms": 24, "thickness_A": 18.8, "surface_cell": {"a": 6.42, "b": 6.42, "gamma": 90.0}}}, "values": {"surface_energy_J_per_m2": 0.45, "ionisation_energy_eV": 5.1, "electron_affinity_eV": 4.14, "ionisation_energy_hse06_eV": 5.34, "electron_affinity_hse06_eV": 3.94, "gap_at_face_eV": 0.96, "tensile_surface_stress_averaged_over_directions_N_per_m": 0.3, "outer_atoms_move_out_from_slab_middle_A": {"Cd": -1.54}}, "ground_state": {"method": "r²SCAN+rVV10", "program": "dft", "energy_above_hull_meV_per_atom": 6, "magnetic_order": "none"}, "notes_on_the_results": {"notes": ["Relaxing moves Cd atoms by up to 1.5 Å, so the values are of a face that has rearranged, and may no longer end as it was cut.", "The values leave out spin–orbit coupling, which takes the crystal's gap from 0.96 to 0.76 eV, and can move both band edges."]}, "run_times": {"this_property": ["The learned potential PET-OMat, first guess at the structure, which DFT may not use (8 atoms): 7 s on 4 vCPUs (Intel Xeon).", "The learned potential PET-OMat, screening and relaxations of candidate slabs, 3 runs (at most 128 atoms): from 41 s (1 face) to 3.1 min (13 faces) on 16 vCPUs, summing to 4.6 min.", "r²SCAN+rVV10 single point, 8 runs (cell with vacuum): from 20 s (24 atoms, 9 k-points) to 1.8 min (64 atoms, 10 k-points) on 16 vCPUs, summing to 6.3 min.", "r²SCAN+rVV10 single point, 5 runs: from 24 s (8 atoms, 128 k-points) to 68 s (16 atoms, 60 k-points) on 4 vCPUs (AMD EPYC), summing to 3.2 min.", "r²SCAN+rVV10 relaxation in a fixed cell, 6 runs (cell with vacuum): from 31 s (16 atoms, 16 k-points, 5 steps) to 4.2 min (64 atoms, 8 k-points, 7 steps) on 16 vCPUs (AMD EPYC), summing to 9.7 min.", "r²SCAN+rVV10 single point with band energies, 3 runs (cell with vacuum): from 35 s (24 atoms, 25 k-points, bands at 16 k-points) to 3.8 min (64 atoms, 10 k-points, bands at 14 k-points) on 16 vCPUs (AMD EPYC), summing to 6.3 min.", "r²SCAN+rVV10 single point with band energies (8 atoms, 75 k-points, bands at 1 k-point): 13 s on 4 vCPUs (AMD EPYC).", "HSE06 single point with band energies (8 atoms, 75 k-points, bands at 1 k-point): 40 s on 16 vCPUs (AMD EPYC).", "HSE06 single point, 3 runs: from 45 s (8 atoms, 75 k-points) to 14 min (24 atoms, 9 k-points, cell with vacuum) on 16 vCPUs (AMD EPYC), summing to 19 min.", "HSE06 single point (48 atoms, 6 k-points, cell with vacuum): 4.4 h on 32 vCPUs (AMD EPYC).", "Together these used 154 vCPU-hours.", "These runs were for 3 cuts of its faces together."]}}